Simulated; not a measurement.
{"formula": "ErP", "space_group": "Fm-3m", "property": "surface energy and work function", "of": {"face": "(1 0 0)", "termination": "ErP, with ErP at 2.80 Å beneath it as cut"}, "method": {"name": "r²SCAN on a slab", "program": "our DFT code", "known_error": "In our r²SCAN tests, work functions were 0.2 eV too low on average and up to 0.7 (37 faces of 16 crystals), and five elements' mean surface energies within 21% of measurement; compounds' are untested."}, "notes": ["The surface stress is rough: in our test on one face of a metal, it went from 0.8 to 1.9 N/m with the mesh and the thickness.", "The cut breaks 12.7 Er–P (2.80 Å) bonds per nm², for the two new faces together.", "The slab is bare and stoichiometric. A learned potential (PET-OMat) chose its cut and starting positions, from which r²SCAN relaxed it. A reconstruction may have been missed, and no other thickness was tried.", "The remaining notes are on the crystal's structure and ground state.", "Er is calculated as trivalent, with its 4f electrons held in the core, so their moment and levels are left out. Its PAW file is pslibrary's, regenerated with an added f projector that was set by agreement with VASP."], "values": {"surface_energy_J_per_m2": 0.86, "work_function_eV": 4.14, "tensile_surface_stress_averaged_over_directions_N_per_m": 1.5, "outer_atoms_move_out_from_slab_middle_A": {"Er": -0.1, "P": 0.05}}, "structure": {"cell": {"a": 5.605}, "sites": [["Er", "4a", 0, 0, 0], ["P", "4b", 0.5, 0.5, 0.5]], "relaxed_in": "r²SCAN", "starting_structure": "a calculated one from the Materials Project", "slab": {"atoms": 12, "thickness_A": 16.8, "surface_cell": {"a": 3.96, "b": 3.96, "gamma": 90.0}}}, "ground_state": {"method": "r²SCAN", "program": "our DFT code", "energy_above_hull_meV_per_atom": 0, "magnetic_order_without_4f_moments": "none"}, "repeats": [{"of": "a slab", "report": ["VASP repeated this slab, with its atoms where our DFT code left them. Its figures, with our DFT code's in brackets, are: surface energy 0.86 J/m² (0.86 J/m²); surface stress 1.5 N/m (1.5 N/m); work function 4.11 eV (4.14 eV).", "Its runs were for 2 slabs together.", "The f projector that our DFT code uses for Er was set by agreement with VASP, so the two codes aren't wholly independent here."]}], "run_times": {"this_property": ["The learned potential PET-OMat, first guess at the structure, which DFT may not use (2 atoms): 9 s on 4 vCPUs (AMD EPYC).", "The learned potential PET-OMat, screening and relaxations of candidate slabs, 3 runs (at most 112 atoms): from 32 s to 34 s (both of those: 1 face) on 16 vCPUs (AMD EPYC), summing to 1.7 min.", "Our DFT code, r²SCAN relaxation in a fixed cell, 4 runs (cell with vacuum): from 12 s (12 atoms, 100 k-points, 4 steps) to 30 s (20 atoms, 60 k-points, 5 steps) on 16 vCPUs (AMD EPYC), summing to 85 s.", "Our DFT code, r²SCAN single point, 5 runs: from 27 s (2 atoms, 4,704 k-points) to 66 s (4 atoms, 2,352 k-points) on 4 vCPUs (AMD EPYC), summing to 4.0 min.", "Our DFT code, r²SCAN single point, 3 runs (cell with vacuum): from 17 s (16 atoms, 140 k-points) to 35 s (32 atoms, 70 k-points) on 16 vCPUs (AMD EPYC), summing to 83 s.", "Together these used 88 vCPU-minutes.", "These runs were for 4 cuts of its faces together."]}}